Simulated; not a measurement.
{"formula": "Co3O4", "space_group": "Fd-3m", "property": "phonon spectrum", "method": {"name": "harmonic phonons by finite displacements in r²SCAN+U", "program": "The DFT code for the forces and phonopy 4.13 for the interpolation, with our own scripts for the force constants and sums", "known_error": "In our tests of r²SCAN on magnetic insulators, mostly with a U, the highest optical frequency at Γ, without any longitudinal shift, was typically 1% from the measured one and at worst 35% (17 crystals), and the entropy, which lacks the spins' part, up to 22% too low (4)."}, "notes": ["The force constants are from frozen waves at 4 distinct wavevectors, on a superlattice that is at least 11 Å across.", "Its magnetic state has less symmetry than its space group, as has any distortion that comes with it, which can split modes, and where it makes two kinds of one named point, the softer is listed.", "The LO–TO splitting is from Born charges and ε∞ found by perturbation theory with PBEsol+U, on the crystal as relaxed in PBEsol+U, with a U of 3.32 eV on Co, so the longitudinal modes and the highest frequency are less sure than the rest.", "The sums over the modes are given whether or not the crystal survives to each temperature, and leave out anharmonicity, thermal expansion and the spins' part.", "An instability between the calculated wavevectors could be missed, as could a weak one to a uniform strain.", "The Debye temperature is that of a Debye spectrum with the same mean frequency, and can lie far from the usual one, which rests on the sound waves.", "The dispersion's lines are in the reciprocal axes of the conventional cell, and run from Γ up to the wave that doubles the primitive cell. A point with * is interpolated, which is least sure for the lowest branches, and can make a real mode imaginary. At ζ = 0 the longitudinal modes have their shift for that direction. The moments make some equivalent directions unlike. Each line is only one of those, and its indices don't say which.", "The remaining notes are on the crystal's structure and ground state.", "In our tests on oxides, the gap in r²SCAN with a U missed measured ones by 0.5 eV on average, and was about as often too wide as too narrow.", "r²SCAN+U can choose the wrong magnetic order, or give one to a crystal that really has none."], "values": {"has_imaginary_modes": false, "highest_frequency_cm-1": 723, "optical_frequencies_at_gamma_cm-1": [201, 201, 204, 223, 223, 225, 243, 244, 244, 368, 368, 399, 399, 400, 443, 462, 462, 480, 496, 496, 530, 530, 531, 531, 533, 533, 533, 541, 567, 567, 570, 628, 628, 633, 673, 673, 673, 697, 711], "frequencies_at_zone_boundary_cm-1": {"L": [110, 112, 155, 155, 197, 222, 223, 224, 225, 261, 296, 298, 306, 312, 313, 386, 387, 438, 476, 488, 495, 502, 503, 506, 514, 515, 539, 542, 559, 561, 564, 570, 582, 599, 634, 637, 645, 649, 655, 679, 702, 723], "X": [152, 153, 162, 162, 208, 209, 215, 216, 276, 276, 300, 301, 302, 306, 306, 306, 400, 401, 492, 493, 503, 507, 508, 510, 511, 514, 526, 538, 555, 556, 586, 590, 600, 602, 615, 616, 654, 656, 672, 675, 688, 693]}, "dispersion_cm-1": {"(ζ, 0, 0)": {"ζ = 0": [0, 0, 0, 201, 201, 204, 223, 224, 231, 243, 244, 244, 368, 368, 399, 399, 402, 443, 462, 462, 480, 496, 496, 530, 530, 531, 531, 533, 533, 533, 541, 567, 569, 610, 628, 628, 633, 673, 673, 697, 704, 711], "ζ = 1/2*": [89, 91, 143, 183, 187, 201, 226, 226, 232, 254, 254, 263, 346, 353, 362, 363, 394, 440, 467, 480, 480, 497, 504, 515, 523, 528, 532, 534, 552, 555, 565, 568, 573, 608, 626, 627, 649, 665, 666, 688, 695, 710], "ζ = 1": [152, 153, 162, 162, 208, 209, 215, 216, 276, 276, 300, 301, 302, 306, 306, 306, 400, 401, 492, 493, 503, 507, 508, 510, 511, 514, 526, 538, 555, 556, 586, 590, 600, 602, 615, 616, 654, 656, 672, 675, 688, 693]}, "(ζ, ζ, 0)": {"ζ = 0": [0, 0, 0, 201, 201, 204, 223, 225, 230, 243, 244, 244, 368, 368, 399, 400, 402, 443, 462, 462, 480, 496, 496, 530, 530, 531, 531, 533, 533, 533, 541, 567, 570, 610, 628, 628, 633, 673, 673, 697, 704, 711], "ζ = 1/2*": [102, 128, 168, 172, 197, 204, 216, 233, 237, 247, 256, 294, 298, 351, 360, 367, 369, 424, 479, 488, 491, 503, 503, 512, 516, 520, 533, 540, 559, 562, 569, 576, 578, 606, 629, 637, 639, 644, 666, 686, 697, 713], "ζ = 1": [152, 153, 162, 162, 208, 209, 215, 216, 276, 276, 300, 301, 302, 306, 306, 306, 400, 401, 492, 493, 503, 507, 508, 510, 511, 514, 526, 538, 555, 556, 586, 590, 600, 602, 615, 616, 654, 656, 672, 675, 688, 693]}, "(ζ, ζ, ζ)": {"ζ = 0": [0, 0, 0, 201, 201, 204, 223, 225, 230, 243, 244, 244, 368, 368, 399, 400, 402, 443, 462, 462, 480, 496, 496, 530, 530, 531, 531, 533, 533, 533, 541, 567, 570, 610, 628, 628, 633, 673, 673, 697, 704, 711], "ζ = 1/4*": [64, 65, 137, 184, 187, 201, 224, 225, 233, 240, 261, 262, 349, 351, 369, 388, 389, 453, 461, 475, 477, 499, 499, 519, 520, 524, 536, 537, 550, 554, 559, 564, 566, 608, 629, 633, 643, 662, 663, 688, 702, 718], "ζ = 1/2": [110, 112, 155, 155, 197, 222, 223, 224, 225, 261, 296, 298, 306, 312, 313, 386, 387, 438, 476, 488, 495, 502, 503, 506, 514, 515, 539, 542, 559, 561, 564, 570, 582, 599, 634, 637, 645, 649, 655, 679, 702, 723]}}, "density_of_states": {"bin_width_cm-1": 40, "percent_of_modes": [0, 1, 2, 3, 6, 9, 6, 5, 5, 5, 2, 2, 16, 10, 8, 8, 6, 7, 0]}, "mean_frequency_cm-1": 440, "mean_frequency_by_element_cm-1": {"Co": 312, "O": 535}, "debye_temperature_of_the_mean_frequency_K": 843, "widest_gap_cm-1": 0, "zero_point_energy_meV_per_atom": 81.7, "vibrational_free_energy_meV_per_atom": {"50 K": 82, "100 K": 81, "200 K": 76, "298 K": 65, "600 K": -1, "1000 K": -142}, "vibrational_entropy_J_per_K_mol_atoms": {"50 K": 0.4, "100 K": 2.1, "200 K": 7.7, "298 K": 13.5, "600 K": 27.6, "1000 K": 39.6}, "isochoric_heat_capacity_J_per_K_mol_atoms": {"50 K": 1.1, "100 K": 4.6, "200 K": 12.1, "298 K": 17.1, "600 K": 22.5, "1000 K": 24.0}, "isochoric_specific_heat_at_298_K_J_per_g_K": 0.497, "mean_on_site_force_constant_N_per_m": {"Co": 410, "O": 287}, "rms_displacement_along_one_axis_at_298_K_Å": {"Co": 0.055, "O": 0.062}, "rms_displacement_along_one_axis_at_0_K_Å": {"Co": 0.034, "O": 0.048}}, "measured": ["The measured heat capacity is 17.63 J/(K·mol of atoms), at 298 K (assessed by Robie and Hemingway, U.S. Geological Survey Bulletin 2131, 1995).", "The measured standard entropy is 15.61 J/(K·mol of atoms), at 298 K (assessed by Robie and Hemingway, U.S. Geological Survey Bulletin 2131, 1995).", "The measured highest Raman-active phonon that isn't an LO mode is about 690 cm⁻¹, at room temperature, by Raman scattering, on a polycrystal (Meena et al., Indian Journal of Pure & Applied Physics, 2018).", "A measured heat capacity is at constant pressure, and so tends to lie above one at constant volume. It also includes any share of the spins and of the conduction electrons.", "A measured entropy includes any share of the spins and of the conduction electrons, and what expansion adds, which a value at a fixed volume leaves out.", "A measured frequency includes anharmonicity, which a harmonic one leaves out, and a mode that the measurement doesn't see can lie higher.", "Measured: Debye temperature 525 K (298 K, diffraction, neutron temperature factor).", "Measured: heat capacity 123.4 J/(mol K) (298.15 K, evaluated compilation).", "Measured: heat capacity 123 J/(mol K) (298 K).", "Measured: highest zone-centre phonon 697 cm⁻¹ (spinel, powder, Raman).", "Measured: highest zone-centre phonon 691 cm⁻¹ (spinel, 312 K, A1g, Raman-active modes only).", "Measured: highest zone-centre phonon 691 cm⁻¹ (normal cubic spinel, Raman).", "Measured: standard entropy 114.22 J/(mol K) (298 K).", "Measured: standard entropy 114.3 J/(mol K) (cubic, 298 K)."], "structure": {"origin_choice": 2, "cell": {"a": 8.085}, "sites": [["Co", "8a", 0.125, 0.125, 0.125], ["Co", "16d", 0.5, 0.5, 0.5], ["O", "32e", 0.2639, 0.2639, 0.2639]], "relaxed_in": "r²SCAN+U (U = 2.3 eV on Co)", "starting_structure": "a measured one from the Crystallography Open Database"}, "ground_state": {"method": "r²SCAN+U", "program": "dft", "energy_above_hull_meV_per_atom": 0, "magnetic_order": "antiferromagnetic"}, "notes_on_the_results": {"notes": ["The optical frequencies at Γ are without the shift of the longitudinal modes, which takes none above the highest.", "The zone's boundary is listed only where a wave doubles the cell. The softest mode there has 73% of its kinetic energy on Co and 27% on O, and moves the atoms mostly across the wavevector.", "The spectrum has no gap wider than 6 cm⁻¹.", "The forces are those of its calculated antiferromagnetic order at 0 K."]}, "run_times": {"this_property": ["r²SCAN+U single point, 48 runs (spin-polarised): from 18 s (28 atoms, 108 k-points) to 9.8 min (56 atoms, 54 k-points) on 16 vCPUs (AMD EPYC), summing to 3.8 h.", "PBEsol+U single point, 2 runs (28 atoms, 32 k-points, spin-polarised): 16 s each on 4 vCPUs (AMD EPYC).", "PBEsol+U single point (28 atoms, 196 k-points, spin-polarised): 26 s on 16 vCPUs (AMD EPYC).", "PBEsol+U search for the lowest filling of the orbitals (28 atoms, 16 k-points, spin-polarised, light settings): 94 s on 4 vCPUs (AMD EPYC).", "PBEsol+U relaxation (28 atoms, 32 k-points, spin-polarised, 5 steps): 9 s on 16 vCPUs (AMD EPYC).", "PBEsol+U single point with band energies, 3 runs (28 atoms, 196 k-points, spin-polarised): from 18 s (bands at 19 k-points) to 22 s (bands at 35 k-points) on 16 vCPUs (AMD EPYC), summing to 61 s.", "PBEsol+U DFPT permittivity and Born charges with their ground state (28 atoms, 64 k-points, 128-point k-mesh for the field's response in a reduced basis, spin-polarised): 5.9 min on 16 vCPUs (AMD EPYC).", "phonopy, phonon spectrum and thermal properties from given force constants (14 atoms): 6 s on 4 vCPUs (Intel Xeon).", "phonopy, phonon density of states from given force constants (14 atoms): 3 s on 4 vCPUs (Intel Xeon).", "phonopy, phonon dispersion from given force constants (14 atoms): 1 s on 4 vCPUs (Intel Xeon).", "Together these used 62 vCPU-hours."]}}